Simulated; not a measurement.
{"formula": "Mg2FeRhAs2", "space_group": "Ibam", "property": "altermagnetism and spin splitting", "method": {"name": "r²SCAN", "program": "dft", "known_error": "Its classing of a given order agreed with a second analysis for all 137 antiferromagnets in our tests, so it is as sure as the calculated order and structure."}, "notes": ["The remaining notes are on the crystal's structure and ground state.", "r²SCAN puts the magnetic metals Cr, Fe and Co too low in energy beside many of their compounds, so one that has been made can seem unstable, most of all where that element is among its competing phases.", "r²SCAN can give a metal moments that are too large, or that the real one lacks, and can choose the wrong order."], "caution": "The crystal's structure or ground state is in some doubt; see the notes after the results.", "values": {"is_altermagnet": false, "largest_spin_moment_within_a_sphere_μB": 2.72}, "structure": {"cell": {"a": 5.786, "b": 12.274, "c": 5.615}, "sites": [["Mg", "8j", 0.2332, 0.3421, 0], ["Fe", "4a", 0, 0, 0.25], ["Rh", "4b", 0.5, 0, 0.25], ["As", "8j", 0.2311, 0.1234, 0]], "relaxed_in": "r²SCAN", "starting_structure": "a calculated one from the Alexandria database"}, "ground_state": {"method": "r²SCAN", "program": "dft", "energy_above_hull_meV_per_atom": 130, "magnetic_order": "antiferromagnetic", "kind_of_order_is_decided_in_this_method": false}, "notes_on_the_results": {"notes": ["In the calculated order, spins are parallel out to 6.43 Å, and opposed in all of the Fe–Fe pairs at 6.78 Å and in all at 7.34 Å. The real crystal's pattern can be another.", "It isn't an altermagnet, since a translation takes one spin's atoms to the other's, which makes the two spins' bands the same at every k-point. None of the orders that were searched is one.", "The remaining notes are on the crystal's structure and ground state.", "The magnetic order is undecided, since the lowest states are too close to rank with confidence."]}}